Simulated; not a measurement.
{"formula": "RuPS", "space_group": "P2_1/c", "property": "elastic stiffness", "method": {"name": "r²SCAN, from the stresses under strains of about 1% with the atoms relaxed, at 0 K", "program": "dft", "known_error": "In our tests of r²SCAN on semiconductors and insulators without moments, the bulk modulus was typically 6% from the measured one (167 crystals), and the shear modulus 4%, mostly too high (57)."}, "notes": ["The constants are the independent ones, in Voigt's notation, with x along a and y in the plane of a and b.", "The first three moduli are a polycrystal's, as Hill's means of Reuss's and Voigt's bounds, and they give the sound speeds and the Debye temperature. The hydrostatic bulk modulus is a single crystal's, in the limit of zero pressure. The minimum conductivity is Cahill's estimate of what vibrations alone would carry in the same solid fully disordered, at high temperature, and isn't the crystal's.", "An elastically stable crystal can still have unstable vibrations."], "caution": "The crystal's structure or ground state is in some doubt; see the notes after the results.", "structure": {"cell": {"a": 5.747, "b": 5.772, "c": 5.812, "beta": 110.7}, "sites": [["Ru", "4e", 0.226, 0.0023, 0.2073], ["P", "4e", 0.3489, 0.1216, 0.6278], ["S", "4e", 0.1646, 0.6211, 0.309]], "relaxed_in": "r²SCAN", "starting_structure": "a calculated one from the Materials Project"}, "values": {"bulk_modulus_GPa": 185, "shear_modulus_GPa": 129, "young_modulus_GPa": 315, "poisson_ratio": 0.22, "elastically_stable": true, "elastic_constants_GPa": {"C11": 373, "C12": 78.0, "C13": 84.2, "C22": 443, "C23": 70.9, "C33": 385, "C44": 112, "C55": 109, "C66": 124, "C15": 20.3, "C25": -15.0, "C35": -27.8, "C46": -24.1}, "density_g_per_cm3": 6.04, "hydrostatic_bulk_modulus_GPa": 184, "bulk_modulus_bounds_GPa": [184, 185], "shear_modulus_bounds_GPa": [125, 134], "universal_anisotropy_index": 0.36, "bulk_over_shear_modulus": 1.43, "young_moduli_along_x_y_z_GPa": [339, 416, 351], "linear_compressibilities_along_x_y_z_per_TPa": [1.89, 1.63, 1.91], "longitudinal_sound_speed_km_per_s": 7.69, "transverse_sound_speed_km_per_s": 4.63, "mean_sound_speed_km_per_s": 5.12, "debye_temperature_K": 617, "minimum_lattice_thermal_conductivity_W_per_m_K": 1.5}, "measured": ["Measured: density 6.04 g/cm³ (arsenopyrite type, 298 K, X-ray density)."], "ground_state": {"method": "r²SCAN", "program": "dft", "energy_above_hull_meV_per_atom": 92, "magnetic_order": "none"}, "notes_on_the_results": {"notes": ["The remaining notes are on the crystal's structure and ground state.", "The crystal lies 92 meV per atom above another structure of this formula, one from our own calculations in space group P2_1/c too but with its atoms arranged differently.", "At its size, the gap in r²SCAN is typically 20 to 40% too narrow, by our tests, and can be under half the real one."]}, "run_times": {"this_property": ["r²SCAN relaxation in a fixed cell for the elastic constants, 8 runs (12 atoms, 280 k-points): from 16 s to 23 s (both of those: 5 steps) on 16 vCPUs (AMD EPYC), summing to 2.8 min."]}}